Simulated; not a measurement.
{"property": "segregation of a dopant, solute or vacancy to a planar fault", "host": "Cu", "host_structure": "fcc", "fault": "extrinsic stacking fault on (1 1 1)", "guest": "Li on a site of Cu", "series": ["Guests on sites of Cu at the extrinsic stacking fault on (1 1 1) in fcc Cu"], "definition": "A segregation energy is that of the cell with the guest at a site, less that with it at the reference, 12.4 Å from the fault's middle. A negative one means that the fault binds the guest.", "method": "r²SCAN, with plane waves and PAW, in a fixed periodic cell of 156 sites, in which the faults lie 27 Å apart and the guest 8.8 Å from its images. The learned potential PET-MAD, which knows no charge, relaxed 15 starts, with the guest or its neighbours pushed off each site. r²SCAN relaxed every atom, from each ideal site, keeping each start's symmetry. The plane waves faded out smoothly about a cutoff of 450 eV, with Gaussian smearing of 0.2 eV, and energies are taken to zero width. It was relaxed on 4×4×1 k-points, and its energy is on 7×7×2. The DFT code's search for lower electronic states ran on each final structure, on the coarser mesh, and included magnetic ones. PBEsol and RPBE repeated the main sites as single points on r²SCAN's structures, at 360 and 360 eV. The structures were scaled by 0.997 for PBEsol and 1.027 for RPBE, which brings the pure host to that functional's own volume. There is no spin–orbit coupling, and no vibration or temperature. Neighbours are listed out to 3.08 Å, or to 1.22 times the nearest one's distance if that is more.", "known_errors": "No segregation energy has been checked directly. The changes that they imply in an intrinsic fault's energy missed their check against four measured alloys of Cu and Ag, with 5 to 10% of solute: all fell, as measured, but the median error was 75% (8 mJ/m²), and the three of Cu fell too far. Wider or longer cells, or denser k-meshes, moved the energies of ten substitutional solutes in nonmagnetic elemental metals by 0.005 eV (5%) on average, and at most by 0.02. Larger cells weren't tried in compounds. A search with three times the starts and no symmetry changed one of 13 cases drawn at random, none of them an interstitial, by over 0.01 eV. That was Ni in TiN, by 0.06, which can leave its site in several directions. A metal's expansion is an estimate, corrected by the finer mesh's stress and a guessed stiffness, and can differ by 0.05 Å from its relaxed structure's.", "segregation_energy_on_the_site_nearest_the_fault's_middle_eV": {"r2SCAN": -0.006, "PBEsol": -0.003, "RPBE": -0.006}, "agreement": "Every method is within 0.01 of zero.", "lowest_site_near_the_fault": {"height_ang": -2.07, "segregation_energy_eV": {"r2SCAN": -0.013, "PBEsol": -0.013, "RPBE": -0.012}}, "sites": [{"height_ang": 0.0, "segregation_energy_eV": {"r2SCAN": -0.006, "PBEsol": -0.003, "RPBE": -0.006}, "r2SCAN": {"without_the_guest": {"stacking": "cubic", "neighbours_ang": "12 Cu at 2.529", "bader_charge_e": 0.0}, "neighbours_ang": "6 Cu at 2.538, 6 Cu at 2.543", "move_off_the_site_ang": 0.0, "bader_charge_e": 0.84, "segregation_on_the_coarser_mesh_eV": -0.006}}, {"height_ang": -2.07, "segregation_energy_eV": {"r2SCAN": -0.013, "PBEsol": -0.013, "RPBE": -0.012}, "r2SCAN": {"without_the_guest": {"stacking": "hexagonal", "neighbours_ang": "12 Cu at 2.530", "bader_charge_e": 0.0}, "neighbours_ang": "12 Cu at 2.540", "move_off_the_site_ang": 0.0, "bader_charge_e": 0.84, "segregation_on_the_coarser_mesh_eV": -0.013}}, {"height_ang": -4.14, "segregation_energy_eV": {"r2SCAN": -0.005}, "r2SCAN": {"without_the_guest": {"stacking": "cubic", "neighbours_ang": "9 Cu at 2.528, 3 Cu at 2.532", "bader_charge_e": 0.0}, "neighbours_ang": "12 Cu at 2.540", "move_off_the_site_ang": 0.0, "bader_charge_e": 0.84, "segregation_on_the_coarser_mesh_eV": -0.002}}, {"height_ang": -10.33, "segregation_energy_eV": {"r2SCAN": -0.001}, "r2SCAN": {"without_the_guest": {"stacking": "cubic", "neighbours_ang": "12 Cu at 2.528", "bader_charge_e": 0.0}, "neighbours_ang": "12 Cu at 2.538", "move_off_the_site_ang": 0.0, "bader_charge_e": 0.84, "segregation_on_the_coarser_mesh_eV": 0.0}}, {"height_ang": -12.39, "role": "the reference", "stands_at_eV": 0.0, "r2SCAN": {"without_the_guest": {"stacking": "cubic", "neighbours_ang": "12 Cu at 2.528", "bader_charge_e": 0.0}, "neighbours_ang": "12 Cu at 2.539", "move_off_the_site_ang": 0.0, "bader_charge_e": 0.84}}], "change_in_the_fault's_energy_for_each_percent_of_those_sites_mJ_per_m2": {"about": "It's an estimate for dilute guests spread at random, with no segregation. One part sums the energies on the 5 atomic planes of Cu nearest the fault, and is uncertain by about 0.7, from the reference alone. The other is from the fault's own stress, as each per cent changes the lattice by +0.013%, taken as alike along all axes.", "r2SCAN": -1.2, "its_parts": {"from_the_sites": -1.2, "from_the_lattice": 0.0}}, "relaxation_volume_at_the_reference_from_the_cell's_pressure_r2SCAN_ang3": 0.4, "clean_fault_r2SCAN": {"energy_mJ_per_m2": 52.7, "expansion_along_the_normal_ang": 0.01, "volume_for_each_site_ang3": 11.43}, "perfect_crystal_r2SCAN": {"space_group": "Fm-3m (225)", "unstrained_cell_to_which_the_indices_refer": {"a_ang": 3.576, "b_ang": 3.576, "c_ang": 3.576, "alpha": 90.0, "beta": 90.0, "gamma": 90.0}, "bulk_modulus_at_fixed_shape_and_sites_GPa": 162}, "structures_r2SCAN": {"about": "The atoms are those nearest the guest, in Å from it, with z along the fault's normal.", "cell_ang": [[7.585, -4.379, 0.0], [0.0, 8.759, 0.0], [0.0, 0.0, 26.848]], "at_a_height_of_0.0_ang": ["Li 0.000 0.000 0.000", "Cu 1.269 2.198 0.000", "Cu 2.538 0.000 0.000", "Cu -1.269 -2.198 0.000", "Cu 1.269 -2.198 0.000", "Cu -2.538 0.000 0.000", "Cu -1.269 2.198 0.000", "Cu -1.271 -0.734 -2.077", "Cu 0.000 1.468 -2.077", "Cu -1.271 0.734 2.077", "Cu 1.271 -0.734 -2.077", "Cu 0.000 -1.468 2.077", "Cu 1.271 0.734 2.077", "Cu -2.517 -1.453 2.062", "Cu 2.517 1.453 -2.062", "Cu 2.517 -1.453 2.062", "Cu 0.000 -2.907 -2.062", "Cu 0.000 2.907 2.062", "Cu -2.517 1.453 -2.062", "Cu 0.000 0.000 -4.134", "Cu 0.000 0.000 4.134", "Cu 3.793 2.190 0.000", "Cu 0.000 4.379 0.000", "Cu 3.793 -2.190 0.000", "Cu -1.263 3.653 -2.068", "Cu -2.532 2.920 2.068", "Cu 2.532 -2.920 -2.068", "Cu 1.263 -3.653 2.068"], "at_the_reference": ["Li 0.000 0.000 0.000", "Cu 1.269 2.198 0.000", "Cu 2.538 0.000 0.000", "Cu -1.269 -2.198 0.000", "Cu 1.269 -2.198 0.000", "Cu -2.538 0.000 0.000", "Cu -1.269 2.198 0.000", "Cu 1.270 0.733 -2.074", "Cu -1.270 -0.733 2.074", "Cu 1.270 -0.733 2.074", "Cu 0.000 -1.466 -2.074", "Cu 0.000 1.466 2.074", "Cu -1.270 0.733 -2.074", "Cu 2.518 1.454 2.057", "Cu -2.518 -1.454 -2.057", "Cu 0.000 -2.908 2.057", "Cu 2.518 -1.454 -2.057", "Cu -2.518 1.454 2.057", "Cu 0.000 2.908 -2.057", "Cu -3.793 -2.190 0.000", "Cu 0.000 4.379 0.000", "Cu 3.793 -2.190 0.000", "Cu 1.264 0.730 4.130", "Cu 0.000 -1.459 4.130", "Cu -1.264 0.730 4.130", "Cu -1.264 -0.730 -4.131", "Cu 1.264 -0.730 -4.131", "Cu 0.000 1.459 -4.131", "Cu 2.532 -2.920 2.065", "Cu 1.263 -3.653 -2.065"]}, "run_times": ["r²SCAN relaxation of the perfect crystal, in the DFT code (1 atoms): 12 s on 8 vCPUs (AMD EPYC).", "r²SCAN relaxation of a fault, with single points of it and of the perfect crystal, in the DFT code (13 atoms): 270 s on 16 vCPUs (AMD EPYC).", "a search of a guest's sites and forms on the learned potential PET-MAD (156 atoms): 79 s on 16 vCPUs (AMD EPYC).", "r²SCAN runs of the wide cell without a guest, in the DFT code, 2 runs (156 atoms): 113 to 492 s each on 16 vCPUs (AMD EPYC 9755, Intel Xeon).", "r²SCAN relaxation and single point of a guest at one site, in the DFT code, 5 runs (156 atoms): 1,206 to 1,410 s each on 16 vCPUs (AMD EPYC, Intel Xeon, Intel Xeon 6975P-C).", "PBEsol search for the perfect crystal's volume, in the DFT code (1 atoms): 4 s on 8 vCPUs (AMD EPYC).", "PBEsol single points on r²SCAN's structures, in the DFT code, 3 runs (156 atoms): 534 to 926 s each on 16 vCPUs (AMD EPYC, Intel Xeon).", "RPBE search for the perfect crystal's volume, in the DFT code (1 atoms): 6 s on 8 vCPUs (AMD EPYC).", "RPBE single points on r²SCAN's structures, in the DFT code, 3 runs (156 atoms): 479 to 1,007 s each on 16 vCPUs (AMD EPYC 9755, Intel Xeon)."]}